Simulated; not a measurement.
{"formula": "YScRhPt", "space_group": "P4mm", "property": "optical response and colour of a metal", "method": {"name": "r²SCAN", "program": "dft", "known_error": "In our tests on 21 metals, its reflectance near 633 nm missed the measured one by 4 percentage points in the median, but by 19 to 28 in copper, TiN and AuAl₂, and in an earlier test by 38 in VN."}, "notes": ["The spectrum is that of independent particles, without local fields or spin–orbit coupling. The free electrons' damping isn't calculated, but taken as 0.1 eV. The transitions between bands are smeared by 0.1 eV, and their lifetimes, which would smooth peaks and dips, are left out.", "A reflectance is a flat surface's at normal incidence, and the colour is that of its mirror reflection in daylight. They and ε are means over polarisations. The film is free-standing and has that mean ε, and the sunlight is AM1.5G. The sphere is far smaller than the wavelength, and a value for a range is a mean over photon energy. The dip is the lowest clear local minimum from 390 to 750 nm, and its place is only rough.", "The lowest plasmon is taken as the first energy at which ε₁ rises through zero with an ε₂ under 2, or under 5 if that zero is sharp. The strongest peak of energy loss can lie far higher. Over 8 eV ε₁ often grazes zero, so the plasmon can be many eV wide, and another zero could have counted. Its energy hasn't been tested against measurement."], "structure": {"cell": {"a": 3.324, "c": 6.808}, "sites": [["Y", "1a", 0, 0, 0], ["Sc", "1a", 0, 0, 0.4933], ["Rh", "1b", 0.5, 0.5, 0.2687], ["Pt", "1b", 0.5, 0.5, 0.7251]], "relaxed_in": "r²SCAN", "starting_structure": "a calculated one from the Alexandria database"}, "values": {"unscreened_plasma_energy_of_free_electrons_eV": 5.75, "least_unscreened_plasma_energy_over_polarisations_eV": 5.42, "polarisation_of_plasmon_and_onset": "along c", "lowest_plasmon_eV": 11.56, "interband_onset_eV": null, "reflectance_percent": {"450 nm": 30, "550 nm": 49, "633 nm": 59, "650 nm": 61}, "permittivity_at_633_nm": {"ε1": -6.2, "ε2": 9.9}, "dip_in_reflectance": {"wavelength_nm": 410, "reflectance_percent": 29}, "interband_ε2": {"0.5 eV": 51, "0.75 eV": 28, "1 eV": 25, "1.25 eV": 18, "1.5 eV": 15, "2 eV": 9.2, "3 eV": 6.6, "5 eV": 12}, "plasmonic_quality_−ε1/ε2_at_633_nm": 0.62, "colour_CIELAB": {"L*": 76, "a*": 0, "b*": 21, "C*": 21}, "sunlight_absorbed_by_an_opaque_piece_percent": 38, "daylight_through_a_10_nm_film_percent": 44, "width_of_hyperbolic_range_eV": 0.0, "absorption_of_a_small_sphere_in_water_um2_per_um3": {"400 to 700 nm": 26, "700 to 1350 nm": 5.9}, "mean_interband_ε2_from_800_to_2500_nm": 25}, "ground_state": {"method": "r²SCAN", "program": "dft", "energy_above_hull_meV_per_atom": 104, "magnetic_order": "none"}, "notes_on_the_results": {"notes": ["The free electrons' plasma energy is 5.75 eV (5.4 across c and 6.4 along c). The plasmon is given for light polarised along c, where the crystal conducts best. That polarisation's ε₁ first rises through zero at 2.56 eV, but with an ε₂ of 5.3 that is too damped to count as a plasmon. The lowest zero that is sharp, or has little loss, is the plasmon at 11.56 eV.", "Up to 8 eV, the mean ε₂ of the transitions between bands has a local peak of 15 at 4.6 eV. For light polarised along c, the ε₂ of the transitions between bands is already over 1 at 0.3 eV, the lowest energy that is looked at, so no onset is given. A clear window, in which it stays under 1 just above the plasmon, is looked for only where the plasmon lies under 5 eV.", "At 633 nm, depending on the polarisation, it reflects 57% across c and 61% along c, a contrast of 4 points.", "Between 0.5 and 5 eV, a small sphere of it in water absorbs with its most prominent peak at 2.49 eV, where its cross-section for each volume is 36 μm² per μm³ and ε is −1.1 + 5.6i for the polarisation that absorbs most. By 5 eV that cross-section has risen further, to 46. The sphere's plasmon needs ε₁ near −3.5 and a small ε₂.", "From 4.56 eV to 4.74 eV, ε₁ is negative for one polarisation and positive for another, and that is the widest of several such stretches. But to count as hyperbolic it has to be larger in size than ε₂ in both, and no such range is 0.05 eV wide. Within that stretch it comes nearest at 4.66 eV, where ε is 1.6 + 15i across c and −1.4 + 14i along c."]}, "run_times": {"this_property": ["r²SCAN single point with independent-particle optics (4 atoms, 810 k-points, 405-point k-mesh for the optics, 74 bands, k·p interpolation between the k-points): 83 s on 4 vCPUs (Intel Xeon)."]}}